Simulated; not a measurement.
{"formula": "RuZn15", "space_group": "P-6m2", "property": "optical response and colour of a metal", "method": {"name": "r²SCAN", "program": "dft", "known_error": "In our tests on 21 metals, its reflectance near 633 nm missed the measured one by 4 percentage points in the median, but by 19 to 28 in copper, TiN and AuAl₂, and in an earlier test by 38 in VN."}, "notes": ["The spectrum is that of independent particles, without local fields or spin–orbit coupling. The free electrons' damping isn't calculated, but taken as 0.1 eV. The transitions between bands are smeared by 0.1 eV, and their lifetimes, which would smooth peaks and dips, are left out.", "A reflectance is a flat surface's at normal incidence, and the colour is that of its mirror reflection in daylight. They and ε are means over polarisations. The film is free-standing and has that mean ε, and the sunlight is AM1.5G. The sphere is far smaller than the wavelength, and a value for a range is a mean over photon energy. The dip is the lowest clear local minimum from 390 to 750 nm, and its place is only rough.", "The lowest plasmon is taken as the first energy at which ε₁ rises through zero with an ε₂ under 2, or under 5 if that zero is sharp. The strongest peak of energy loss can lie far higher. Over 8 eV ε₁ often grazes zero, so the plasmon can be many eV wide, and another zero could have counted. Its energy hasn't been tested against measurement."], "structure": {"cell": {"a": 5.462, "c": 8.61}, "sites": [["Ru", "1a", 0, 0, 0], ["Zn", "1b", 0, 0, 0.5], ["Zn", "2h", "1/3", "2/3", 0.257], ["Zn", "3j", 0.4973, 0.5027, 0], ["Zn", "3k", 0.5013, 0.4987, 0.5], ["Zn", "6n", 0.8344, 0.1656, 0.2469]], "relaxed_in": "r²SCAN", "starting_structure": "a calculated one from the Alexandria database"}, "values": {"unscreened_plasma_energy_of_free_electrons_eV": 5.21, "polarisation_of_plasmon_and_onset": "none, as they are those of the mean ε", "lowest_plasmon_eV": 13.91, "interband_onset_eV": null, "reflectance_percent": {"450 nm": 68, "550 nm": 64, "633 nm": 57, "650 nm": 56}, "permittivity_at_633_nm": {"ε1": 3.0, "ε2": 27}, "dip_in_reflectance": {"wavelength_nm": 650, "reflectance_percent": 56}, "interband_ε2": {"0.5 eV": 136, "0.75 eV": 74, "1 eV": 43, "1.25 eV": 30, "1.5 eV": 25, "2 eV": 28, "3 eV": 23, "5 eV": 4.2}, "colour_CIELAB": {"L*": 83, "a*": -3, "b*": -5, "C*": 5}, "sunlight_absorbed_by_an_opaque_piece_percent": 30, "daylight_through_a_10_nm_film_percent": 12, "width_of_hyperbolic_range_eV": 0.0, "absorption_of_a_small_sphere_in_water_um2_per_um3": {"400 to 700 nm": 8.5, "700 to 1350 nm": 4.1}, "mean_interband_ε2_from_800_to_2500_nm": 53}, "ground_state": {"method": "r²SCAN", "program": "dft", "energy_above_hull_meV_per_atom": 38, "magnetic_order": "none"}, "notes_on_the_results": {"notes": ["The mean ε₁ first rises through zero at 1.86 eV, but with an ε₂ of 24 that is too damped to count as a plasmon. The lowest zero that is sharp, or has little loss, is the plasmon at 13.91 eV.", "Up to 8 eV, the mean ε₂ of the transitions between bands has a local peak of 36 at 2.3 eV. It is already over 1 at 0.3 eV, the lowest energy that is looked at, so no onset is given. A clear window, in which it stays under 1 just above the plasmon, is looked for only where the plasmon lies under 5 eV.", "Between 0.5 and 5 eV, a small sphere of it in water absorbs with its most prominent peak at 1.83 eV, where its cross-section for each volume is 8.2 μm² per μm³ and ε is −4.1 + 23i for the polarisation that absorbs most. By 5 eV that cross-section has risen further, to 58. The sphere's plasmon needs ε₁ near −3.5 and a small ε₂.", "From 1.84 eV to 1.91 eV, ε₁ is negative for one polarisation and positive for another. But to count as hyperbolic it has to be larger in size than ε₂ in both, and no such range is 0.05 eV wide. Within that stretch it comes nearest at 1.87 eV, where ε is 1.5 + 25i across c and −1.9 + 23i along c."]}, "run_times": {"this_property": ["r²SCAN single point with independent-particle optics (16 atoms, 320 k-points, 174 bands, k·p interpolation between the k-points): 2.5 min on 4 vCPUs (AMD EPYC)."]}}